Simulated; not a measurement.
{"formula": "Ti3Pt4Cu", "space_group": "Pmma", "property": "altermagnetism and spin splitting", "method": {"name": "r²SCAN", "program": "dft", "known_error": "Its classing of a given order agreed with a second analysis for all 137 antiferromagnets in our tests, so it is as sure as the calculated order and structure."}, "notes": ["The values leave out spin–orbit coupling.", "The remaining notes are on the crystal's structure and ground state.", "r²SCAN can give a metal moments that are too large, or that the real one lacks, and can choose the wrong order."], "structure": {"cell": {"a": 9.047, "b": 5.557, "c": 4.733}, "sites": [["Ti", "2a", 0, 0, 0], ["Ti", "2e", 0.25, 0, 0.3812], ["Ti", "2f", 0.25, 0.5, 0.3528], ["Pt", "4h", 0, 0.2529, 0.5], ["Pt", "4k", 0.25, 0.2527, 0.8726], ["Cu", "2b", 0, 0.5, 0]], "relaxed_in": "r²SCAN", "starting_structure": "a calculated one from the Alexandria database"}, "values": {"is_altermagnet": false, "largest_spin_moment_within_a_sphere_μB": 0.61, "best_other_order_less_best_altermagnet_meV_per_magnetic_atom": -35}, "ground_state": {"method": "r²SCAN", "program": "dft", "energy_above_hull_meV_per_atom": 44, "magnetic_order": "antiferromagnetic"}, "notes_on_the_results": {"notes": ["In the calculated order, spins are parallel out to 2.89 Å, and opposed in all of the Ti1–Ti2 pairs at 3.70 Å and in none of the Ti1–Ti1 pairs at 4.52 Å. An element's sites are numbered as they come in the structure. The real crystal's pattern can be another.", "It isn't an altermagnet, since a translation takes one spin's atoms to the other's, which makes the two spins' bands the same at every k-point. Of the orders that were searched, the best altermagnet lies 35 meV per magnetic atom higher. That compares the best order of each sort on the structure and k-points of the search's rougher runs, and so leaves out what each gains by relaxing."]}}